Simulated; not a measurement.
{"formula": "Ca3Ni8In4", "space_group": "P6_3mc", "property": "optical response and colour of a metal", "method": {"name": "r²SCAN", "program": "dft", "known_error": "In our tests on 21 metals, its reflectance near 633 nm missed the measured one by 4 percentage points in the median, but by 19 to 28 in copper, TiN and AuAl₂, and in an earlier test by 38 in VN."}, "notes": ["The spectrum is that of independent particles, without local fields or spin–orbit coupling. The free electrons' damping isn't calculated, but taken as 0.1 eV. The transitions between bands are smeared by 0.1 eV, and their lifetimes, which would smooth peaks and dips, are left out.", "A reflectance is a flat surface's at normal incidence, and the colour is that of its mirror reflection in daylight. They and ε are means over polarisations. The film is free-standing and has that mean ε, and the sunlight is AM1.5G. The sphere is far smaller than the wavelength, and a value for a range is a mean over photon energy.", "The lowest plasmon is taken as the first energy at which ε₁ rises through zero with an ε₂ under 2, or under 5 if that zero is sharp. The strongest peak of energy loss can lie far higher. Over 8 eV ε₁ often grazes zero, so the plasmon can be many eV wide, and another zero could have counted. Its energy hasn't been tested against measurement."], "values": {"unscreened_plasma_energy_of_free_electrons_eV": 2.39, "least_unscreened_plasma_energy_over_polarisations_eV": 1.78, "polarisation_of_plasmon_and_onset": "along c", "lowest_plasmon_eV": 11.83, "interband_onset_eV": null, "reflectance_percent": {"450 nm": 55, "550 nm": 60, "633 nm": 62, "650 nm": 62}, "permittivity_at_633_nm": {"ε1": -7.9, "ε2": 17}, "interband_ε2": {"0.5 eV": 90, "0.75 eV": 49, "1 eV": 40, "1.25 eV": 33, "1.5 eV": 27, "2 eV": 16, "3 eV": 9.3, "5 eV": 4.7}, "plasmonic_quality_−ε1/ε2_at_633_nm": 0.48, "colour_CIELAB": {"L*": 82, "a*": 0, "b*": 4, "C*": 4}, "sunlight_absorbed_by_an_opaque_piece_percent": 36, "daylight_through_a_10_nm_film_percent": 29, "width_of_hyperbolic_range_eV": 0.0, "absorption_of_a_small_sphere_in_water_um2_per_um3": {"400 to 700 nm": 21, "700 to 1350 nm": 4.8}, "mean_interband_ε2_from_800_to_2500_nm": 43}, "structure": {"cell": {"a": 8.918, "c": 7.466}, "sites": [["Ca", "6c", 0.4708, 0.5292, 0], ["Ni", "2a", 0, 0, 0.232], ["Ni", "2b", "1/3", "2/3", 0.3076], ["Ni", "6c", 0.0969, 0.9031, 0.9841], ["Ni", "6c", 0.159, 0.841, 0.6717], ["In", "2b", "1/3", "2/3", 0.6594], ["In", "6c", 0.1691, 0.8309, 0.3031]], "relaxed_in": "r²SCAN", "starting_structure": "a measured one from the Crystallography Open Database"}, "ground_state": {"method": "r²SCAN", "program": "dft", "energy_above_hull_meV_per_atom": 6, "magnetic_order": "none"}, "notes_on_the_results": {"notes": ["The DFT code found the electrons' ground state again for the spectrum, with its own PAW datasets, at the structure that an earlier build had relaxed. The spectrum's ε₁ includes, at each photon energy, the part from the empty bands above those that are summed, and from the atoms' cores where their datasets allow that.", "The free electrons' plasma energy is 2.39 eV (1.8 across c and 3.3 along c). The plasmon is given for light polarised along c, where the crystal conducts best. With the transitions between bands, the lowest plasmon lies at 11.83 eV, where that polarisation's ε₁ rises through zero and ε₂, with the free electrons' part, is 1.1.", "For light polarised along c, the ε₂ of the transitions between bands is already over 1 at 0.3 eV, the lowest energy that is looked at, so no onset is given. A clear window, in which it stays under 1 just above the plasmon, is looked for only where the plasmon lies under 5 eV.", "At 633 nm, depending on the polarisation, it reflects 63% across c and 59% along c, a contrast of 4 points.", "The absorption of a small sphere of it in water has no strong, clear peak between 0.5 and 5 eV, but rises to 98 μm² per μm³ by 5 eV. The sphere's plasmon needs ε₁ near −3.5 and a small ε₂."]}, "run_times": {"this_property": ["r²SCAN single point with independent-particle optics (30 atoms, 150 k-points, 262 empty bands, k·p interpolation between the k-points): 1.8 min on 16 vCPUs (Intel Xeon)."]}}